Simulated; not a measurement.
{"formula": "LiTlHgTe2", "space_group": "C2/m", "property": "electric field gradients and quadrupole couplings", "method": {"name": "r²SCAN+rVV10", "program": "dft", "known_error": "These runs use's own PAW data, which differ from the ground state's."}, "notes": ["The gradients are for atoms at rest. Vzz is the tensor's principal value of largest size. A coupling is the size of eQVzz/h, for the isotope's tabulated quadrupole moment Q (Stone, IAEA, INDC(NDS)-0833, 2021). A site's number counts its element's sites in the structure's order.", "Spin–orbit coupling is left out, which can move the gradients at and beside Tl, Hg and Te. In our tests it moved some heavy elements' by next to nothing, and Bi's in Bi₂Se₃ by over half.", "We haven't compared a gradient at Tl and Hg with measurement, so the known error doesn't cover it.", "The remaining notes are on the crystal's structure and ground state.", "Without spin–orbit coupling, a narrow gap in r²SCAN+rVV10 of a compound of Sb, Te, Hg or Tl can be too wide as well as too narrow.", "With spin–orbit coupling a gap in r²SCAN+rVV10 is usually too narrow, so it needn't be nearer the real one than the gap without."], "caution": "The crystal's structure or ground state is in some doubt; see the notes after the results.", "structure": {"cell": {"a": 14.519, "b": 4.596, "c": 11.024, "beta": 126.19}, "sites": [["Li", "4i", 0.1176, 0, 0.4087], ["Tl", "4i", 0.3562, 0, 0.8303], ["Hg", "4i", 0.387, 0, 0.2351], ["Te", "4i", 0.0812, 0, 0.8832], ["Te", "4i", 0.3232, 0, 0.425]], "relaxed_in": "r²SCAN+rVV10", "starting_structure": "a calculated one from the Alexandria database"}, "values": {"sites": {"Li": {"Vzz_1e21_V_per_m2": 0.068, "asymmetry": 0.47, "isotope": "7Li", "quadrupole_coupling_size_MHz": 0.066, "highest_NQR_line_MHz": 0.034}, "Tl": {"Vzz_1e21_V_per_m2": 17.0, "asymmetry": 0.03}, "Hg": {"Vzz_1e21_V_per_m2": 42.6, "asymmetry": 0.23, "Vzz_axis": "at 89° to its shortest bond (to Te)", "isotope": "201Hg", "quadrupole_coupling_size_MHz": 399, "highest_NQR_line_MHz": 201}, "Te1": {"Vzz_1e21_V_per_m2": -32.6, "asymmetry": 0.76}, "Te2": {"Vzz_1e21_V_per_m2": 32.5, "asymmetry": 0.26}}}, "ground_state": {"method": "r²SCAN+rVV10", "program": "dft", "energy_above_hull_meV_per_atom": 30, "magnetic_order": "none"}, "notes_on_the_results": {"notes": ["The remaining notes are on the crystal's structure and ground state.", "The crystal's relaxation moved far from the starting structure."]}, "run_times": {"this_property": ["r²SCAN+rVV10 single point with electric field gradients (10 atoms, 144 k-points): 17 s on 4 vCPUs (Intel Xeon)."]}}